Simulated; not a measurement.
{"property": "adsorption energy", "adsorbate": "RuO4", "adsorbate_name": "ruthenium tetroxide", "adsorbate_formula": "O4Ru", "surface": "a free monolayer of MoS₂", "series": ["Adsorption of compounds of Ru on a free monolayer of MoS₂, changing the ligands", "Adsorption of RuO4 on layered materials, changing the material"], "definition": "The energy of the slab with one adsorbate, less those of the relaxed clean slab and the free adsorbate, so that a negative one means binding. It has no zero-point, thermal or spin–orbit term.", "method": "Plane-wave PAW DFT, with a dipole correction and Gaussian smearing of 0.01 eV, extrapolated to none. r²SCAN+rVV10 relaxed the slabs at a cutoff of 570 eV with a shifted 2×2 mesh. rev-vdW-DF2, RPBE-D3, HSE06-D3 and ωB97M-V are self-consistent single points on those structures, at 510 eV (570 for ωB97M-V). D3 is the dftd3 library's, with zero damping for RPBE and Becke–Johnson damping for HSE06. The free adsorbate is in a box, at Γ. The DFT code's cutoffs are the middle of a smooth edge, and its single points have its search for lower electronic states. The slab's runs have no spin, and that with the adsorbate was tested for a magnetic state.", "slab": "The sheet has the bulk crystal's lattice, and one atom is held so that it can't drift. Its cell has 32 S and 16 Mo, and one adsorbate on one side, which is 0.72 per nm².", "search": "The learned potential PET-MAD with D3 and another learned potential proposed poses from 208 starts and 48 further moves. DFT took a few steps in 10 trials, and went on to relax 3. The search was for the whole molecule, and didn't look for its reactions, whose products may lie much lower. Starts were put in contact, so a barrier may lie between the gas and a structure here.", "known_errors": "Against 9 measured energies of hydrocarbons, N₂ and CO on graphite or graphene, r²SCAN+rVV10 passed our check. It missed them by 0.01 eV on average (3% of their mean), and changes between like cases by 0.02 eV (7%). The other methods' errors in the energies were 6% in rev-vdW-DF2 and 6% in RPBE-D3. None of those adsorbates had Ru, so this case counts as unchecked. In 76 adsorptions of molecules on silicon and, less often, its oxide and nitride, mostly weak ones, the mean differences from our values corrected to CCSD(T) were 8% (0.05 eV) for r²SCAN+rVV10, 10% for rev-vdW-DF2, 12% for ωB97M-V, 15% for RPBE-D3 and 17% for HSE06-D3. In 70 random cases, two searches that were at least as thorough as this one differed by over 0.05 eV in five (by up to 1.2 eV, or about 50%), and in a sixth only one of them found a minimum with the molecule whole. So a lower structure is missed in a few per cent or more. In 25 cases, 1.3 to 2 times the area moved the energy by 0.02 eV on average (1%), and 0.19 at most. In 27 cases on nine crystalline faces, a slab half as thick again moved it by 0.01 eV on average (1%) and 0.08 at most, but on rutile TiO₂(110) the thickness moved it by up to 0.3 eV (12%).", "adsorption_energy_eV": {"r²SCAN+rVV10": -0.39, "rev-vdW-DF2": -0.33, "RPBE-D3": -0.44, "HSE06-D3": -0.54, "ωB97M-V": -0.39}, "agreement": "The 5 functionals agree on the sign. They span 0.21 eV, or 54% of r²SCAN+rVV10's value.", "in_r²SCAN+rVV10": {"geometry": {"about": "A bond here is a distance within 0.4 Å of the sum of two covalent radii, or 0.3 Å with H.", "binding": "No atom of it is within bonding distance of the surface, and it has no ordinary hydrogen bond.", "pair_that_comes_nearest_to_a_bond_ang": {"adsorbate Ru to surface S": 3.77}, "height_of_its_lowest_O_over_the_outermost_S_ang": 2.71, "its_most_changed_bonds_free_and_adsorbed_ang": {"Ru–O": [[1.682, 1.686], [1.682, 1.686], [1.682, 1.686], [1.682, 1.683]]}, "largest_move_in_the_slab_but_for_H_ang": {"S": 0.01}, "shortest_distance_to_its_periodic_images_ang": 9.95}, "parts_of_the_energy_eV": {"straining_the_slab": 0.0, "straining_the_adsorbate": 0.01, "joining_the_two_in_those_shapes": -0.4}, "rVV10's_term_within_the_whole_eV": -0.26, "bader_charges_e": {"net_on_the_adsorbate's_atoms": -0.08}, "dipole_of_the_free_adsorbate_debye": 0.0, "shift_of_the_vacuum_level_on_adsorption_eV": 0.08, "vibrations": {"about": "Harmonic and unscaled. The slab is fixed. Modes against the surface are rough, and those under 100 cm⁻¹ aren't listed.", "free_per_cm": [987, 986, 986, 966, 363, 363, 363, 336, 336], "adsorbed_per_cm": [983, 970, 969, 947, 356, 356, 343, 332, 332], "change_of_zero_point_energy_on_adsorption_eV": 0.01}, "other_relaxed_structures": [{"binding": "No atom of it is within bonding distance of the surface, and it has no ordinary hydrogen bond.", "energy_from_the_same_zero_eV": -0.36}], "structure": {"about": "In Å, from the slab's nearest atom, with z along the outward normal.", "cell_ang": [[12.693, 0.0, 0.0], [-6.346, 10.992, 0.0], [0.0, 0.0, 20.0]], "adsorbate": ["Ru 0.01 -1.84 3.30", "O 1.39 -1.06 2.72", "O 0.00 -3.42 2.72", "O 0.00 -1.83 4.98", "O -1.35 -1.04 2.71"], "nearest_atoms_of_the_slab": ["S 0.00 0.00 0.00", "S -1.60 -2.76 0.00", "S 1.59 -2.76 0.00", "S -3.18 -0.01 0.00", "S 3.17 -0.01 0.00", "S 0.00 -5.51 0.00", "Mo 0.00 -1.84 -1.54", "S -1.59 2.74 0.00", "S 4.76 -2.76 0.00", "S -3.17 -5.51 0.00"]}}, "orbital_levels_from_the_vacuum_eV": {"about": "A thin slab's edges differ from a thick crystal's, and may be those of either face. An empty level within 1.2 eV of the vacuum is left out.", "r²SCAN+rVV10": {"clean_slab_over_the_whole_zone": {"highest_filled": -6.16, "lowest_empty": -4.4}, "free_adsorbate": {"highest_filled": -9.23, "lowest_empty": -5.73}, "clean_slab_on_the_mesh": {"highest_filled": -6.19, "lowest_empty": -4.34}, "with_the_adsorbate_on_the_mesh": {"highest_filled": -6.25, "lowest_empty": -5.67, "shares_of_those_on_the_adsorbate": [0.01, 0.97]}}, "HSE06": {"clean_slab_over_the_whole_zone": {"highest_filled": -6.38, "lowest_empty": -4.23}, "free_adsorbate": {"highest_filled": -10.05, "lowest_empty": -5.56}, "clean_slab_on_the_mesh": {"highest_filled": -6.44, "lowest_empty": -4.16}, "with_the_adsorbate_on_the_mesh": {"highest_filled": -6.49, "lowest_empty": -5.51, "shares_of_those_on_the_adsorbate": [0.0, 0.98]}}}, "runs_below": "They are those on the slab with its adsorbate, and any that ran out of memory. The references' had like inputs, and are left out with their warnings. The first steps were stopped after six on purpose, which the DFT code can call a failure.", "run_times": ["relaxations with a learned potential, and not DFT (53 atoms): 6 s on one shared H100.", "search for poses with the learned potential PET-MAD-S 1.6.0 and D3 (53 atoms): 485 s on 16 vCPUs (AMD EPYC).", "r²SCAN+rVV10 first steps from several poses in the DFT code, 3 runs (53 atoms): 254 to 450 s each on 8 vCPUs (AMD EPYC).", "r²SCAN+rVV10 forces at displaced structures, for vibrations, in the DFT code (53 atoms): 1,068 s on 8 vCPUs (AMD EPYC).", "r²SCAN+rVV10 single point, 2 runs (53 atoms): 445 to 575 s each on 8 vCPUs (AMD EPYC).", "rev-vdW-DF2 and RPBE single points (53 atoms): 60 s on 8 vCPUs (AMD EPYC).", "HSE06 single point (53 atoms): 16 s on one H200.", "ωB97M-V single point (53 atoms): 33 s on one H100."]}